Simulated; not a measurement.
{"formula": "TaPdCu", "space_group": "P-6m2", "property": "electric field gradients and quadrupole couplings", "method": {"name": "r²SCAN", "program": "our DFT code", "known_error": "In our tests on 74 crystals, 83 quadrupole couplings of various elements lay typically 10% from the measured ones, and within 25% four times in five, though small ones can be far off."}, "notes": ["The gradients are for atoms at rest. Vzz is the tensor's principal value of largest size. A coupling is the size of eQVzz/h, for the isotope's tabulated quadrupole moment Q (Stone, IAEA, INDC(NDS)-0833, 2021).", "Spin–orbit coupling is left out, which can move the gradients at and beside Ta. In our tests it moved some heavy elements' by next to nothing, and Bi's in Bi₂Se₃ by over half.", "The gradient at Pd is what is left of large parts that cancel. In our repeats of gradients over 0.3 × 10²¹ V/m² that passed our other checks, our DFT code's and VASP's sizes differed by over a quarter at 3 of 36 sites of Pd and 12 of 55 of Pt."], "caution": "Some of these results are doubtful; see the notes after them.", "values": {"sites": {"Ta": {"Vzz_1e21_V_per_m2": 2.51, "asymmetry": 0.0, "isotope": "181Ta", "quadrupole_coupling_size_MHz": 192, "highest_NQR_line_MHz": 41.2}, "Pd": {"Vzz_1e21_V_per_m2": 2.17, "asymmetry": 0.0, "isotope": "105Pd", "quadrupole_coupling_size_MHz": 34.7, "highest_NQR_line_MHz": 10.4}, "Cu": {"Vzz_1e21_V_per_m2": 4.34, "asymmetry": 0.0, "Vzz_axis": "along c (towards a neighbouring Cu)", "isotope": "63Cu", "quadrupole_coupling_size_MHz": 23.1, "highest_NQR_line_MHz": 11.6}}}, "structure": {"cell": {"a": 4.337, "c": 2.694}, "sites": [["Ta", "1a", 0, 0, 0], ["Pd", "1d", "1/3", "2/3", 0.5], ["Cu", "1f", "2/3", "1/3", 0.5]], "relaxed_in": "r²SCAN", "starting_structure": "a calculated one from the Alexandria database"}, "ground_state": {"method": "r²SCAN", "program": "our DFT code", "energy_above_hull_meV_per_atom": 94, "magnetic_order": "none"}, "notes_on_the_results": {"notes": ["By Löwdin's projections, Cu's d orbitals hold 9.67 electrons, and dxy + dx²−y² − (dxz + dyz)/2 − dz² is −0.05, with z along the axis of Vzz. These counts move charge from anions to cations, so they compare only between sites with like neighbours, and to about 0.03 electron. A positive imbalance makes Vzz more positive, but uneven p orbitals, which aren't counted, often outweigh it.", "At Ta and Pd, a coarser mesh of k-points may change the gradient by up to a quarter, or by 0.04 × 10²¹ V/m² where it is small."]}, "run_times": {"this_property": ["Our DFT code, r²SCAN single point with electric field gradients (3 atoms, 27,716 k-points): 22 s on 16 vCPUs (AMD EPYC).", "Our DFT code, r²SCAN single point with electric field gradients (3 atoms, 10,830 k-points): 27 s on 4 vCPUs (AMD EPYC).", "Our DFT code, r²SCAN single point (3 atoms, 5,625 k-points): 20 s on 4 vCPUs (AMD EPYC).", "Together these used 9.0 vCPU-minutes."]}}